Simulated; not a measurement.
{"material": "amorphous Hf₅₅Al₄₀Zr₅ oxide", "family": "amorphous high-κ oxides", "design": {"base": "Hf", "second": "Zr", "second_percent": 5, "third": "Al", "third_percent": 40, "fourth": null, "fourth_percent": 0, "nitrogen": 0}, "nominal_atomic_percent": {"Al": 14.29, "Hf": 19.64, "O": 64.29, "Zr": 1.79}, "method": "One cell of this glass, which learned potentials quenched from the melt and DFT then relaxed. One cell's values scatter about the glass's. Springs kept the hot anions from pairing. So fast a quench leaves more disorder than a real glass has, and the composition may really crystallise or unmix. VASP then calculated the cells in r²SCAN+rVV10 at one k-point, without spin. A cell counts as relaxed if no force is over 0.15 eV/Å. A learned potential proposes how the ions follow a strain or a field, and directions in which it slides are pinned. That can leave one cell's modulus a fifth too high. The moduli are Voigt's averages, an upper bound. Neighbours are counted within 1.32 times the cation's usual distance to its three nearest anions, and their means are over the cations. The mean bond length averages each kind of bond's median. The formation energy is from the elements' crystals and molecules, whose runs had their own cutoff and k-meshes, with no correction. The electrons' responses are plain r²SCAN's. The spectrum is of independent electrons on a finer mesh, with the empty bands raised by HSE06's shift. Tauc's line is fitted where α is 30,000 to 200,000 per cm, and no gap is given where it ends well below the cells' lowest transitions. The index is at 633 nm, from ε∞ in a finite field, with that spectrum's dispersion.", "check_against_measurements": {"summary": "Against measurements on dense films and bulk glasses of oxides and oxynitrides, this method's mean error, and its root-mean-square error in a change, were: density 1% low and 5% (45 cases); Young's modulus 18% low and 21% (29 cases); index 1% high and 3% (34 cases); dielectric constant κ 3% low and 37% (76 cases); Tauc gap 13% low and 23% (31 cases, and 1 with no value). Over amorphous materials of all sorts, they were 1% high and 2% for 50 bond lengths, and 1% high and 13% for 53 coordination numbers. No formation energy or thermal conductivity was compared.", "properties": {"density": {"bar": "met", "least_change_taken_as_resolved": "12%"}, "Young's modulus": {"bar": "missed, with an error in a change of 21% (23% among films), against a bar of 11% and 64% for predicting no change", "least_change_taken_as_resolved": "26%"}, "refractive index": {"bar": "missed, with an error in a change of 4.1% among films, against a bar of 3.5% and 19% for predicting no change", "least_change_taken_as_resolved": "7%"}, "dielectric constant κ": {"bar": "missed, with an error in a change of 37% (45% among films), against a bar of 15% and 90% for predicting no change", "least_change_taken_as_resolved": "57%"}, "Tauc gap": {"bar": "missed, with an error in a change of 23%, against a bar of 9% and 39% for predicting no change", "least_change_taken_as_resolved": "26%"}, "mean bond length": {"bar": "missed, with an error in a change of 2.7% among films, against a bar of 2% and 22% for predicting no change", "least_change_taken_as_resolved": "4%"}, "mean coordination number": {"bar": "missed, with an error in a change of 13% (15% among films), against a bar of 10% and 69% for predicting no change", "least_change_taken_as_resolved": "17%"}}}, "atoms_in_the_cell": {"Al": 14, "Hf": 19, "O": 63, "Zr": 2}, "density_g_per_cm3": 7.125, "youngs_modulus_gpa": 133.783, "mean_coordination": 5.743, "mean_bond_length_angstrom": 2.016, "formation_energy_ev_per_atom": -3.505, "bulk_modulus_gpa": 93.628, "shear_modulus_gpa": 53.011, "failures": [], "structure_from_the_learned_potential": {"cubic_cell_side_angstrom": 10.503, "positions_angstrom": {"Al": [[7.413, 7.533, 7.663], [2.928, 0.14, 5.588], [9.274, 7.932, 5.209], [0.271, 9.063, 0.67], [9.921, 1.582, 0.586], [1.714, 6.323, 5.893], [3.935, 1.684, 3.034], [9.459, 5.351, 6.471], [9.047, 2.381, 5.522], [3.596, 0.206, 0.286], [2.093, 5.967, 0.32], [5.082, 9.049, 7.408], [8.054, 3.514, 1.213], [6.559, 5.484, 10.297]], "Hf": [[2.879, 8.353, 2.929], [6.958, 0.366, 9.331], [2.21, 8.602, 8.478], [9.775, 6.467, 9.825], [3.205, 5.212, 3.118], [6.043, 1.319, 5.606], [5.87, 8.704, 1.64], [8.779, 2.929, 8.571], [4.364, 6.293, 8.325], [6.483, 4.405, 7.034], [6.236, 4.084, 3.343], [3.827, 1.422, 8.17], [8.544, 6.639, 2.215], [10.283, 4.131, 3.242], [4.302, 3.521, 0.544], [0.63, 0.114, 3.766], [7.735, 0.55, 2.809], [6.305, 8.052, 4.86], [0.364, 0.726, 8.183]], "O": [[1.724, 4.059, 3.955], [1.583, 4.61, 6.6], [7.946, 1.108, 4.808], [0.633, 5.084, 10.329], [9.013, 7.398, 8.37], [6.28, 4.081, 1.042], [4.221, 8.286, 8.909], [8.73, 0.831, 8.363], [0.148, 2.478, 9.552], [2.801, 6.746, 1.738], [5.643, 9.792, 5.766], [2.377, 9.414, 4.489], [7.293, 2.413, 2.479], [7.903, 8.438, 6.156], [9.862, 3.115, 1.585], [8.212, 2.124, 10.474], [9.636, 0.567, 2.184], [1.189, 7.77, 10.166], [7.104, 9.163, 3.18], [3.529, 1.594, 1.33], [6.456, 6.409, 8.733], [8.133, 4.696, 2.764], [5.134, 5.694, 3.637], [4.759, 5.351, 10.151], [4.829, 8.266, 3.399], [10.423, 2.09, 4.276], [2.486, 0.129, 9.399], [6.954, 10.235, 0.838], [3.413, 3.054, 9.341], [10.452, 0.047, 10.286], [4.977, 0.768, 9.84], [6.057, 3.404, 5.17], [1.943, 2.174, 7.674], [5.465, 7.432, 6.648], [10.193, 2.322, 6.888], [8.098, 7.073, 4.092], [2.599, 7.217, 7.091], [3.942, 9.306, 1.266], [9.968, 9.25, 4.378], [2.713, 4.448, 1.218], [1.282, 9.423, 2.091], [10.435, 6.699, 5.824], [9.849, 4.752, 8.131], [7.759, 5.841, 6.545], [7.782, 2.82, 6.757], [7.028, 3.925, 8.927], [2.463, 6.674, 4.32], [2.564, 5.721, 9.115], [6.644, 9.168, 8.393], [4.36, 3.403, 2.832], [9.442, 4.164, 5.135], [5.39, 0.958, 3.667], [5.856, 1.282, 7.67], [8.387, 5.303, 0.268], [10.397, 5.979, 2.583], [3.851, 1.678, 6.028], [4.572, 4.698, 7.174], [3.487, 9.94, 7.17], [1.213, 0.591, 5.919], [0.577, 9.342, 7.761], [9.417, 7.904, 0.836], [6.657, 6.966, 1.145], [2.485, 1.372, 3.953]], "Zr": [[1.466, 4.021, 8.653], [1.561, 2.643, 5.61]]}}, "structure_relaxed_by_dft": {"cubic_cell_side_angstrom": 10.494, "positions_angstrom": {"Al": [[7.4, 7.523, 7.65], [2.923, 0.126, 5.594], [9.256, 7.942, 5.216], [0.257, 9.062, 0.671], [9.916, 1.579, 0.571], [1.705, 6.332, 5.895], [3.924, 1.696, 3.032], [9.445, 5.35, 6.461], [9.04, 2.384, 5.509], [3.592, 0.221, 0.287], [2.085, 5.951, 0.344], [5.072, 9.029, 7.388], [8.058, 3.509, 1.224], [6.559, 5.467, 10.284]], "Hf": [[2.864, 8.364, 2.921], [6.953, 0.373, 9.308], [2.208, 8.608, 8.492], [9.776, 6.456, 9.816], [3.232, 5.226, 3.14], [6.027, 1.268, 5.585], [5.853, 8.688, 1.625], [8.781, 2.954, 8.568], [4.355, 6.283, 8.318], [6.464, 4.39, 7.026], [6.26, 4.076, 3.361], [3.827, 1.431, 8.161], [8.54, 6.647, 2.213], [10.287, 4.134, 3.23], [4.306, 3.521, 0.553], [0.627, 0.125, 3.764], [7.72, 0.528, 2.796], [6.275, 7.964, 4.83], [0.346, 0.722, 8.144]], "O": [[1.738, 4.073, 3.945], [1.581, 4.623, 6.593], [7.94, 1.105, 4.806], [0.631, 5.06, 10.336], [8.997, 7.378, 8.361], [6.282, 4.077, 1.06], [4.223, 8.276, 8.902], [8.723, 0.84, 8.343], [0.157, 2.469, 9.532], [2.807, 6.744, 1.75], [5.608, 9.75, 5.742], [2.359, 9.406, 4.493], [7.308, 2.41, 2.499], [7.864, 8.427, 6.143], [9.867, 3.106, 1.578], [8.211, 2.126, 10.462], [9.62, 0.559, 2.168], [1.181, 7.764, 10.174], [7.099, 9.119, 3.166], [3.52, 1.607, 1.33], [6.443, 6.395, 8.718], [8.15, 4.696, 2.759], [5.185, 5.717, 3.716], [4.758, 5.332, 10.14], [4.818, 8.259, 3.374], [10.415, 2.094, 4.266], [2.488, 0.137, 9.392], [6.934, 10.236, 0.839], [3.399, 3.054, 9.348], [10.445, 0.046, 10.265], [4.972, 0.795, 9.831], [6.063, 3.364, 5.177], [1.953, 2.172, 7.657], [5.445, 7.405, 6.645], [10.193, 2.329, 6.873], [8.101, 7.047, 4.101], [2.592, 7.215, 7.101], [3.93, 9.314, 1.262], [9.937, 9.258, 4.37], [2.725, 4.452, 1.244], [1.276, 9.432, 2.083], [10.42, 6.704, 5.825], [9.845, 4.76, 8.122], [7.739, 5.828, 6.53], [7.814, 2.859, 6.762], [7.009, 3.924, 8.929], [2.469, 6.683, 4.326], [2.559, 5.719, 9.127], [6.63, 9.163, 8.38], [4.378, 3.415, 2.848], [9.446, 4.169, 5.121], [5.384, 0.943, 3.634], [5.871, 1.298, 7.655], [8.388, 5.289, 0.266], [10.401, 5.99, 2.573], [3.858, 1.66, 6.01], [4.54, 4.682, 7.157], [3.483, 9.942, 7.179], [1.213, 0.596, 5.917], [0.573, 9.321, 7.75], [9.394, 7.91, 0.833], [6.648, 6.943, 1.143], [2.472, 1.377, 3.941]], "Zr": [[1.486, 4.011, 8.653], [1.565, 2.651, 5.602]]}}, "run_times": ["melt and quench on the learned potential PET-MAD-S 1.6 (with VASP's single points, to correct its pressure), 6 runs (98 to 101 atoms): 6,598 to 7,350 s each on 4 vCPUs (AMD EPYC).", "r²SCAN+rVV10 relaxation in VASP, 6 runs (98 to 101 atoms): 212 to 1,112 s each on 16 vCPUs (AMD EPYC, Intel Xeon).", "r²SCAN response to a field in VASP, 4 runs (98 to 101 atoms): 732 to 1,184 s each on 16 vCPUs (AMD EPYC, Intel Xeon).", "r²SCAN+rVV10 force constants in VASP, 4 runs (98 to 101 atoms): 589 to 832 s each on 16 vCPUs (AMD EPYC, Intel Xeon).", "r²SCAN+rVV10 elastic constants in VASP, 6 runs (98 to 101 atoms): 759 to 1,332 s each on 16 vCPUs (AMD EPYC, Intel Xeon).", "HSE06 levels in VASP, 4 runs (98 to 101 atoms): 172 to 254 s each on 16 vCPUs (AMD EPYC, Intel Xeon).", "r²SCAN optical spectrum in VASP, 4 runs (98 to 101 atoms): 576 to 1,096 s each on 16 vCPUs (AMD EPYC, Intel Xeon)."]}